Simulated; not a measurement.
{"formula": "NaNb6O15F", "space_group": "Amm2", "property": "surface energy and band edges", "of": {"face": "(0 1 3)", "terminations": ["2 O, with Nb at 0.21 Å, O at 0.42 Å and O at 0.64 Å beneath it as cut", "O, with Nb at 0.09 Å beneath it as cut"]}, "method": {"name": "r²SCAN on a slab", "program": "dft"}, "notes": ["The cut breaks 9.0 Nb–O (1.92 to 2.13 Å) and 6.0 Na–O (2.52 to 2.70 Å) bonds per nm², for the two new faces together.", "The slab's two sides differ, so its energy and stress are their means, and any pair of numbers is in the order of the terminations.", "The slab is bare and stoichiometric. A learned potential (PET-OMat) chose its cut and starting positions, from which r²SCAN relaxed it, with its middle held.", "The remaining notes are on the crystal's structure and ground state.", "The gap in r²SCAN is typically 20 to 30% too narrow, by our tests."], "caution": "Some of these results are doubtful; see the notes after them.", "structure": {"cell": {"a": 3.891, "b": 10.347, "c": 14.726}, "sites": [["Na", "2a", 0, 0, 0], ["Nb", "2b", 0.5, 0, 0.1862], ["Nb", "2b", 0.5, 0, 0.4052], ["Nb", "4e", 0.5, 0.1794, 0.8471], ["Nb", "4e", 0.5, 0.1836, 0.593], ["O", "2a", 0, 0, 0.1822], ["O", "2b", 0.5, 0, 0.5417], ["O", "2b", 0.5, 0, 0.8917], ["O", "4d", 0, 0.1759, 0.5888], ["O", "4d", 0, 0.1767, 0.8647], ["O", "4e", 0.5, 0.1187, 0.2954], ["O", "4e", 0.5, 0.1325, 0.0906], ["O", "4e", 0.5, 0.1497, 0.7214], ["O", "4e", 0.5, 0.187, 0.4485], ["F", "2a", 0, 0, 0.4048]], "relaxed_in": "r²SCAN", "starting_structure": "a calculated one from the Materials Project", "slab": {"atoms": 115, "thickness_A": 22.2, "surface_cell": {"a": 3.89, "b": 17.18, "gamma": 90.0}}}, "values": {"mean_surface_energy_J_per_m2": null, "ionisation_energy_eV": null, "electron_affinity_eV": null}, "ground_state": {"method": "r²SCAN", "program": "dft", "energy_above_hull_meV_per_atom": 54, "magnetic_order": "none"}, "notes_on_the_results": {"notes": ["More than 3.5 Å below the face, neighbouring atoms move 0.8 Å against each other as the slab relaxes, so it may no longer be a piece of this crystal. So its figures are unreliable, and none is given as a value."], "on_the_method": {"known_error": "None applies, since it gives no value."}}, "run_times": {"this_property": ["The learned potential PET-OMat, first guess at the structure, which DFT may not use (23 atoms): 8 s on 4 vCPUs (AMD EPYC).", "The learned potential PET-OMat, screening and relaxations of candidate slabs, 5 runs (at most 128 atoms): from 2.0 min (1 face) to 12 min (12 faces) on 16 vCPUs, summing to 24 min.", "r²SCAN single point, 33 runs: from 14 s (46 atoms, 30 k-points) to 14 min (138 atoms, 42 k-points, cell with vacuum) on 16 vCPUs, summing to 2.0 h.", "r²SCAN single point, 8 runs: from 34 s (23 atoms, 48 k-points) to 66 s (46 atoms, 3×3×3 k-mesh) on 4 vCPUs (Intel Xeon), summing to 6.0 min.", "r²SCAN relaxation in a fixed cell, 4 runs (cell with vacuum): from 61 s (46 atoms, 10 k-points, 8 steps) to 3.6 min (115 atoms, 5 k-points, 12 steps) on 16 vCPUs (Intel Xeon), summing to 7.2 min.", "r²SCAN single point with band energies, 2 runs (12 k-points, bands at 21 k-points, cell with vacuum): 88 s (69 atoms) and 5.0 min (115 atoms) on 16 vCPUs (Intel Xeon).", "r²SCAN single point with band energies, 2 runs (23 atoms, bands at 1 k-point): 18 s (32 k-points) and 28 s (54 k-points) on 4 vCPUs (Intel Xeon).", "HSE06 single point with band energies (23 atoms, 54 k-points, bands at 2 k-points): 71 s on 16 vCPUs (Intel Xeon).", "HSE06 single point (46 atoms, 4 k-points, cell with vacuum): 91 s on 16 vCPUs (Intel Xeon).", "Together these used 43 vCPU-hours.", "These runs were for 11 cuts of its faces together."]}}